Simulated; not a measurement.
{"formula": "Ti4ZnBi2", "space_group": "I4/mcm", "property": "orbital make-up of the electronic states", "method": {"name": "r²SCAN, with Löwdin's projections of the states", "program": "our DFT code", "known_error": "In our tests on 61 crystals, our DFT code and VASP agreed within 0.05 eV on a centre and 1 point on a share nine times in ten, but another choice of orbitals often changes a share by 10 to 60% of itself, and typically moves a centre by 0.1 eV, or by 0.3 for an early metal's d and 0.7 for a metal's p."}, "notes": ["Our DFT code projects the states on free atoms' orbitals, made orthogonal by Löwdin's method, and our own script averages over energy, so counts and shares are approximate.", "A shell's centre is the mean energy of the middle 80% of its filled states, over all its element's atoms, and its marks are the means around their 10% and 90% points. Its count includes its share of the bonds, so a formally empty shell has one too.", "In our tests against measurement (in arXiv:1505.05245 and arXiv:2007.11150), r²SCAN put the d states of Zn and Cd 1.6 to 3.2 eV too high.", "Energies are from the Fermi level, and states are counted down to −17 eV. A shell may have gaps between its marks, so its centre is a mean and needn't be a level. Weight in a distant band can pull a mark far out, and the centre too.", "Densities of states are of both spins, and are converged to about 5%, except beside narrow peaks and in dips. Those at the Fermi level are averaged over about 0.1 eV, so beside a steep edge they take in its tail.", "The rest of the states lies in shells that aren't named, such as most elements' outer s, or in no orbital, as between the atoms. Most metals' empty p shells aren't projected on, so their neighbours' counts and shares take in part of that weight.", "These states are calculated without spin–orbit coupling, which would split Bi 6p.", "The remaining notes are on the crystal's structure and ground state.", "r²SCAN can give a metal moments that are too large, or that the real one lacks, and can choose the wrong order."], "values": {"filled_shells": {"Ti 3d": {"electrons_per_atom": 3.0, "centre_eV": -1.61, "lower_mark_eV": -4.2, "upper_mark_eV": -0.4}, "Zn 3d": {"electrons_per_atom": 9.9, "centre_eV": -7.37, "lower_mark_eV": -7.8, "upper_mark_eV": -7.0}, "Bi 6s": {"electrons_per_atom": 1.7, "centre_eV": -11.5, "lower_mark_eV": -12.2, "upper_mark_eV": -8.4}, "Bi 6p": {"electrons_per_atom": 3.8, "centre_eV": -3.16, "lower_mark_eV": -4.9, "upper_mark_eV": -1.3}}, "states_at_the_fermi_level_per_eV_per_atom": 0.62, "mean_states_per_eV_per_atom_in_ranges_from_the_fermi_level": {"−1.5 to 0 eV": 0.83, "−0.3 to 0 eV": 0.41, "0 to 0.3 eV": 0.74, "0 to 1.5 eV": 1.2}, "shares_at_the_fermi_level_percent": {"Ti 3d": 85, "Bi 6p": 6, "Zn 3d": 1, "Bi 6s": 1, "the rest": 7}, "states_at_the_fermi_level_per_eV_per_atom_of_its_element": {"Ti 3d": 0.93, "Zn 3d": 0.034, "Bi 6s": 0.013, "Bi 6p": 0.13}}, "structure": {"cell": {"a": 10.629, "c": 5.008}, "sites": [["Ti", "16k", 0.0869, 0.2062, 0], ["Zn", "4a", 0, 0, 0.25], ["Bi", "8h", 0.1403, 0.6403, 0]], "relaxed_in": "r²SCAN", "starting_structure": "a calculated one, made by putting other elements into a structure from the Materials Project or the Crystallography Open Database and relaxing it with the learned potential PET-OMat"}, "ground_state": {"method": "r²SCAN", "program": "our DFT code", "energy_above_hull_meV_per_atom": 0, "magnetic_order": "ferromagnetic"}, "notes_on_the_results": {"notes": ["Within 1.5 eV of the Fermi level the density of states, per eV and atom and averaged over about 0.1 eV, is highest (1.77) at +1.45 eV. Within 1.5 eV of the Fermi level it is lowest (0.35) at −0.25 eV."]}, "run_times": {"this_property": ["Our DFT code, r²SCAN single point with density of states (14 atoms, 8×8×8 k-mesh, 15×15×15 k-mesh for the density of states, spin-polarised): 3.0 min on 16 vCPUs (AMD EPYC)."]}}